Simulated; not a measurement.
{"formula": "V6MnGa", "space_group": "Amm2", "property": "electric field gradients and quadrupole couplings", "method": {"name": "r²SCAN", "program": "dft", "known_error": "In our tests on 74 crystals, none a known magnet or with a U, 83 quadrupole couplings lay typically 10% from the measured ones, but small ones can be far off, and in four salts with nearly degenerate d orbitals Fe's Mössbauer splittings were mostly 1.6 to 3 times too large."}, "notes": ["The gradients are for atoms at rest. Vzz is the tensor's principal value of largest size. A coupling is the size of eQVzz/h, for the isotope's tabulated quadrupole moment Q (Stone, IAEA, INDC(NDS)-0833, 2021). A site's number counts its element's sites in the structure's order.", "The gradients are those of the magnetic state, whose order, uneven filling of the orbitals or slight distortion can give a site a gradient or an asymmetry that the structure's symmetry forbids. Where it makes a site's atoms differ, the largest is given. An NQR line leaves out the hyperfine field of that order, which would split it.", "The remaining notes are on the crystal's structure and ground state.", "r²SCAN can give a metal moments that are too large, or that the real one lacks, and can choose the wrong order."], "caution": "Some of these results are doubtful; see the notes after them.", "values": {"sites": {"V1": {"Vzz_1e21_V_per_m2": 0.9, "asymmetry": 0.14, "isotope": "51V", "quadrupole_coupling_size_MHz": 1.14, "highest_NQR_line_MHz": 0.243}, "V2": {"Vzz_1e21_V_per_m2": 3.54, "asymmetry": 0.05, "isotope": "51V", "quadrupole_coupling_size_MHz": 4.45, "highest_NQR_line_MHz": 0.954}, "V3": {"Vzz_1e21_V_per_m2": -1.61, "asymmetry": 0.93, "isotope": "51V", "quadrupole_coupling_size_MHz": 2.02, "highest_NQR_line_MHz": 0.392}, "V4": {"Vzz_1e21_V_per_m2": 2.16, "asymmetry": 0.65, "isotope": "51V", "quadrupole_coupling_size_MHz": 2.72, "highest_NQR_line_MHz": 0.557}, "Mn": {"Vzz_1e21_V_per_m2": -2.35, "asymmetry": 0.41, "isotope": "55Mn", "quadrupole_coupling_size_MHz": 18.8, "highest_NQR_line_MHz": 5.46}, "Ga": {"Vzz_1e21_V_per_m2": 1.0, "asymmetry": 0.23, "Vzz_axis": "along a", "isotope": "69Ga", "quadrupole_coupling_size_MHz": 4.12, "highest_NQR_line_MHz": 2.08}}}, "structure": {"cell": {"a": 4.175, "b": 5.94, "c": 8.487}, "sites": [["V", "2a", 0, 0, 0], ["V", "2b", 0.5, 0, 0.2566], ["V", "4d", 0, 0.2356, 0.2541], ["V", "4e", 0.5, 0.247, 0.5073], ["Mn", "2a", 0, 0, 0.5111], ["Ga", "2b", 0.5, 0, 0.7607]], "relaxed_in": "r²SCAN", "starting_structure": "a calculated one from the Alexandria database"}, "ground_state": {"method": "r²SCAN", "program": "dft", "energy_above_hull_meV_per_atom": 86, "magnetic_order": "ferrimagnetic"}, "notes_on_the_results": {"notes": ["By Löwdin's projections, Ga's p orbital along the axis of Vzz holds 1.00 electrons, and the two across it 1.01 each on average. These counts move charge from anions to cations, so they compare only between sites with like neighbours, and to about 0.03 electron. In our tests an imbalance of under 0.2 electron followed the gradient poorly.", "At V1, V2, V3, V4 and Mn, a coarser mesh of k-points may change the gradient by up to a quarter, or by 0.04 × 10²¹ V/m² where it is small.", "Where the asymmetry is near 1, Vzz's sign and axis say little.", "The remaining notes are on the crystal's structure and ground state.", "Another structure of this formula, one from OQMD in space group Pm-3, lies 59 meV per atom below the crystal."]}, "run_times": {"this_property": ["r²SCAN single point with electric field gradients, 2 runs (8 atoms, spin-polarised): 3.9 min (1,872 k-points) and 7.7 min (3,920 k-points) on 16 vCPUs (Intel Xeon).", "r²SCAN single point (8 atoms, 864 k-points, spin-polarised): 2.1 min on 16 vCPUs (Intel Xeon).", "Together these used 3.7 vCPU-hours."]}}